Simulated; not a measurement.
{"material": "amorphous Si₄₆H₃₅N₁₉ at 1.956 g/cm³", "nominal_atomic_percent": {"H": 35.0, "N": 19.0, "Si": 46.0}, "how_its_cells_were_made": "Learned potentials (NEPs) cooled 6 melts of about 132 atoms (starting temperature 2900 to 3200 K) at 6.5 to 100 K/ps, at the stated density. Of several coolings of each, the amorphous one of lowest energy was annealed by the learned potential PET-MAD. The amorphous ones were 2 from NEP89 and 4 from the NEP fitted to PBEsol. VASP, in r²SCAN+rVV10 without spin, then relaxed each glass's atoms at 0 K. Springs hindered gas molecules from forming while it was hot. The density is an input. So fast a quench leaves far more dangling bonds than a real film has, and the composition may really crystallise or unmix.", "cell": "Number 4 of 6. One cell's values scatter about the glass's.", "atoms_in_the_cell": {"H": 45, "N": 25, "Si": 60}, "structure": {"method": "A learned potential's quench, last relaxed in r²SCAN+rVV10 by our DFT code.", "cubic_cell_side_angstrom": 12.088, "positions_angstrom": {"H": [[9.78, 1.41, 0.14], [3.29, 2.53, 11.28], [3.34, 8.85, 0.33], [2.94, 8.15, 10.12], [0.99, 1.9, 10.73], [0.78, 1.95, 3.02], [8.71, 10.2, 8.81], [3.69, 4.39, 0.76], [10.55, 7.78, 10.31], [11.98, 11.88, 2.93], [5.39, 6.95, 2.08], [11.25, 6.23, 2.49], [4.19, 11.51, 0.75], [8.91, 7.9, 10.45], [8.12, 10.75, 6.85], [1.29, 6.92, 6.75], [7.06, 0.34, 0.83], [4.32, 1.42, 2.11], [11.91, 3.02, 1.1], [6.52, 3.55, 8.8], [2.06, 2.07, 1.0], [10.33, 1.98, 2.55], [2.54, 6.61, 11.93], [0.23, 9.14, 2.49], [9.01, 3.48, 3.9], [8.43, 2.13, 0.95], [7.6, 0.82, 8.08], [9.97, 4.88, 0.35], [0.9, 8.74, 11.43], [8.41, 10.53, 11.14], [3.01, 5.52, 2.22], [7.26, 11.17, 2.29], [10.17, 11.76, 10.46], [1.9, 12.03, 10.66], [0.96, 4.21, 11.37], [7.57, 7.16, 2.97], [9.51, 7.58, 2.14], [11.3, 5.55, 9.75], [9.7, 9.27, 0.48], [4.85, 10.92, 10.59], [0.71, 6.53, 9.04], [1.87, 11.36, 0.09], [5.65, 11.53, 7.92], [8.81, 6.41, 4.35], [11.31, 10.27, 10.86]], "N": [[5.59, 1.26, 9.76], [11.64, 5.73, 5.05], [10.81, 7.21, 7.34], [10.78, 3.16, 10.5], [7.99, 2.5, 10.67], [5.63, 3.39, 3.02], [6.57, 0.29, 12.02], [1.77, 11.18, 11.19], [5.71, 2.96, 0.1], [8.97, 6.83, 5.26], [4.22, 4.69, 10.29], [5.54, 6.62, 8.62], [7.88, 2.32, 1.79], [7.96, 7.98, 7.57], [9.42, 5.23, 11.65], [10.04, 0.52, 9.9], [9.67, 7.73, 9.81], [6.1, 9.7, 0.42], [7.72, 7.49, 0.14], [8.99, 4.46, 8.89], [7.16, 5.06, 1.36], [11.21, 8.52, 4.85], [6.95, 5.28, 10.64], [5.07, 7.2, 11.35], [6.75, 8.89, 9.92]], "Si": [[9.19, 4.0, 7.19], [1.94, 10.26, 4.74], [9.64, 1.9, 10.83], [3.8, 11.04, 3.5], [5.72, 10.67, 5.26], [8.19, 10.32, 5.41], [0.41, 7.38, 7.86], [10.66, 7.03, 5.63], [0.68, 9.99, 10.62], [8.72, 8.44, 1.24], [8.49, 0.7, 4.9], [1.22, 3.74, 8.2], [7.73, 7.89, 5.83], [1.94, 4.72, 2.87], [3.65, 4.04, 8.73], [5.55, 2.41, 6.53], [5.34, 11.16, 11.97], [7.84, 5.77, 12.02], [11.77, 1.83, 5.58], [4.88, 9.3, 6.95], [1.09, 2.81, 1.85], [9.62, 8.21, 8.17], [6.56, 6.15, 2.57], [10.72, 0.44, 8.31], [6.46, 1.76, 11.18], [0.42, 3.23, 10.37], [6.58, 0.1, 8.88], [0.56, 8.51, 3.82], [8.98, 2.18, 3.14], [7.58, 3.94, 9.74], [0.88, 9.62, 8.31], [9.68, 1.71, 6.63], [3.48, 2.2, 5.38], [6.37, 8.33, 11.52], [4.19, 3.64, 11.69], [0.04, 11.78, 4.42], [6.94, 4.3, 6.3], [4.18, 5.7, 5.37], [6.57, 3.43, 1.55], [2.91, 0.64, 7.21], [7.68, 10.39, 9.86], [0.75, 1.46, 7.62], [5.92, 4.67, 4.2], [3.41, 7.72, 11.47], [6.21, 0.83, 4.98], [4.5, 1.86, 8.52], [5.14, 5.37, 7.42], [10.15, 4.74, 10.15], [0.28, 6.19, 3.49], [2.34, 4.24, 5.1], [5.3, 7.75, 5.24], [0.14, 4.3, 5.96], [10.65, 10.12, 5.29], [2.71, 10.34, 6.98], [6.9, 9.74, 1.99], [5.41, 5.94, 10.22], [10.8, 10.28, 7.62], [6.4, 8.13, 8.41], [5.16, 9.21, 3.43], [4.82, 1.86, 3.43]]}}, "density": {"method": "It's an input.", "g_per_cm3": 1.96}, "pressure": {"method": "The static pressure at that density, in r²SCAN+rVV10 by our DFT code.", "known_error": "It was within 1.5 GPa of VASP's in 19 films. It depends on the quench, and isn't a prediction of a deposited film's stress.", "gpa": 0.1}, "thermal_conductivity": {"method": "Calculated by the harmonic theory of Allen and Feldman, in r²SCAN+rVV10 without spin, by our plane-wave PAW DFT code. That relaxed the cell's atoms again at its volume, to 0.003 eV/Å, and found its force constants by perturbation theory, at 500 eV and the k-point (¼, ¼, ¼). They were interpolated to 4×4×4 wavevectors. The long-ranged forces of the Born charges are left out in this cell, where the filled and empty levels at that k-point, which may be a defect's, lie within 0.5 eV, and the levels there are smeared by 0.05 eV. A mode's diffusivity sums its couplings to the others by the heat flux, and we gave that sum's delta function a Gaussian's standard deviation of 1.3 meV, which is four spacings of the lower half of the modes. The modes have Bose–Einstein statistics, and the structure is frozen at every temperature. Anharmonicity, the long free paths of sound waves, any electrons' heat and a film's interfaces are left out.", "known_error": "It failed its check, and can read far too low. For 17 films of silicon nitride, silicon and carbon at room temperature, it gave a median 0.7 of the measured value, and 0.4 to 1.0 for eight in ten. It told them apart no better than one constant does. Hydrogenated silicon came out at a third of the measured value, and a bulk diamond-like carbon at under a tenth. Three carbon films read 0.8 to 1.5 at room temperature, and 0.4 to 0.9 at 100 K.", "at_300_k_w_per_m_k": 0.481, "along_x_y_and_z_at_300_k_w_per_m_k": [0.444, 0.588, 0.412], "by_temperature_w_per_m_k": {"100 K": 0.279, "150 K": 0.367, "200 K": 0.421, "250 K": 0.457, "300 K": 0.481, "400 K": 0.512, "500 K": 0.529, "600 K": 0.539}}, "run_times": ["r²SCAN+rVV10 relaxation, perturbation theory and Allen–Feldman sums in our DFT code (130 atoms): 1,585 s on 16 vCPUs (AMD EPYC)."]}